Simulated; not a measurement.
{"formula": "Ba3TiTa4O15", "space_group": "Pc", "property": "orbital make-up of the electronic states", "method": {"name": "r²SCAN, with Löwdin's projections of the states", "program": "our DFT code", "known_error": "In our tests on 61 crystals, our DFT code and VASP agreed within 0.05 eV on a centre and 1 point on a share nine times in ten, but another choice of orbitals often changes a share by 10 to 60% of itself, and typically moves a centre by 0.1 eV, or by 0.3 for an early metal's d and 0.7 for a metal's p."}, "notes": ["Our DFT code projects the states on free atoms' orbitals, made orthogonal by Löwdin's method, and our own script averages over energy, so counts and shares are approximate.", "A shell's centre is the mean energy of the middle 80% of its filled states, over all its element's atoms, and its marks are the means around their 10% and 90% points. Its count includes its share of the bonds, so a formally empty shell has one too.", "What a shell has below the lowest energy that is counted, as in the 2s bands of N, O and F, is left out, so its count can be short.", "Energies are from the valence-band top, and states are counted down to −12 eV, or −17 for Ba 5p. A shell may have gaps between its marks, so its centre is a mean and needn't be a level. Weight in a distant band can pull a mark far out, and the centre too.", "The shares of the highest filled and the lowest empty state are means over any states that are degenerate with them. Those within 0.3 eV can differ, since a flatter band nearby can outweigh that state.", "The rest of the states lies in shells that aren't named, such as most elements' outer s, or in no orbital, as between the atoms. Most metals' empty p shells aren't projected on, so their neighbours' counts and shares take in part of that weight.", "The empty d shell of Ba is projected on for the shares, and not for the counts.", "The d shell of Ba is wide enough to take in part of the neighbours' states, so its weight in the filled states can be too high.", "These states are calculated without spin–orbit coupling, which would split Ba 5p and Ta 5d.", "The remaining notes are on the crystal's structure and ground state.", "The gap in r²SCAN is typically 20 to 30% too narrow, by our tests."], "values": {"filled_shells": {"Ba 5p": {"electrons_per_atom": 5.9, "centre_eV": -10.65, "lower_mark_eV": -11.1, "upper_mark_eV": -8.8}, "Ti 3d": {"electrons_per_atom": 2.0, "centre_eV": -2.91, "lower_mark_eV": -4.4, "upper_mark_eV": -1.4}, "Ta 5d": {"electrons_per_atom": 2.3, "centre_eV": -3.88, "lower_mark_eV": -5.4, "upper_mark_eV": -2.1}, "O 2p": {"electrons_per_atom": 5.0, "centre_eV": -2.38, "lower_mark_eV": -4.7, "upper_mark_eV": -0.7}}, "shares_within_0.3_eV_of_the_valence_band_top_percent": {"O 2p": 97, "Ba 5d": 1, "the rest": 1}, "shares_within_0.3_eV_of_the_conduction_band_bottom_percent": {"Ta 5d": 67, "Ti 3d": 23, "O 2p": 8, "Ba 5d": 2, "the rest": 1}, "shares_of_the_highest_filled_state_percent": {"O 2p": 98, "Ba 5d": 1, "the rest": 1}, "shares_of_the_lowest_empty_state_percent": {"Ta 5d": 84, "Ti 3d": 8, "O 2p": 5, "Ba 5d": 2, "the rest": 1}}, "structure": {"cell": {"a": 3.979, "b": 12.619, "c": 12.558, "beta": 90.14}, "sites": [["Ba", "2a", 0, 0.0662, 0], ["Ba", "2a", 0.0001, 0.401, 0.3533], ["Ba", "2a", 0.0053, 0.2477, 0.6584], ["Ti", "2a", 0.4724, 0.1708, 0.4498], ["Ta", "2a", 0.4995, 0.325, 0.879], ["Ta", "2a", 0.5042, 0.4626, 0.5912], ["Ta", "2a", 0.5065, 0.0365, 0.7408], ["Ta", "2a", 0.4875, 0.2498, 0.1666], ["O", "2a", 0.0125, 0.0423, 0.7396], ["O", "2a", 0.0129, 0.3269, 0.8687], ["O", "2a", 0.0125, 0.4592, 0.5839], ["O", "2a", 0.011, 0.2488, 0.1624], ["O", "2a", 0.0267, 0.1737, 0.4552], ["O", "2a", 0.5125, 0.4649, 0.947], ["O", "2a", 0.5116, 0.031, 0.3809], ["O", "2a", 0.5133, 0.182, 0.8021], ["O", "2a", 0.5132, 0.3888, 0.7298], ["O", "2a", 0.5135, 0.3233, 0.5186], ["O", "2a", 0.5157, 0.1073, 0.5936], ["O", "2a", 0.5136, 0.0934, 0.1568], ["O", "2a", 0.5159, 0.2419, 0.0067], ["O", "2a", 0.5165, 0.405, 0.1728], ["O", "2a", 0.5169, 0.2513, 0.3195]], "relaxed_in": "r²SCAN", "starting_structure": "a calculated one from the Materials Project"}, "ground_state": {"method": "r²SCAN", "program": "our DFT code", "energy_above_hull_meV_per_atom": 7, "magnetic_order": "none"}, "notes_on_the_results": {"notes": ["The highest energy at which Ba 5p holds most of the states is −9.82 eV, and the next band begins 4.10 eV above that."]}, "run_times": {"this_property": ["Our DFT code, r²SCAN single point with density of states, 2 runs (46 atoms, 63 k-points, 350-point k-mesh for the density of states): 7.1 to 7.3 min each on 16 vCPUs (AMD EPYC).", "Of these, the runs added for the analysis of the shells (methods run: r²SCAN) used 1.9 vCPU-hours.", "Of these, the runs added for the analysis of the band edges (methods run: r²SCAN) used 1.9 vCPU-hours.", "A calculation may also rest on runs that weren't added for it."]}}